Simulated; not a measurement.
{"formula": "BaCaCuF6", "space_group": "Imma", "property": "orbital make-up of the electronic states", "method": {"name": "r²SCAN+U (U = 3 eV on Cu), with Löwdin's projections of the states", "program": "our DFT code", "known_error": "In our tests on eleven compounds of Cr to Ni, VASP's U, which acts on other orbitals than our DFT code's, gave the d states 1 to 9 points more of the valence edge, in one made the lowest empty state another band's, and moved the d states' centre up by up to 0.4 eV and the anion's p down by up to 0.6 in the five where those were compared, while another choice of orbitals often changes a share by 10 to 60% of itself."}, "notes": ["Our DFT code projects the states on free atoms' orbitals, made orthogonal by Löwdin's method, and our own script averages over energy, so counts and shares are approximate.", "A shell's centre is the mean energy of the middle 80% of its filled states, over all its element's atoms, and its marks are the means around their 10% and 90% points. Its count includes its share of the bonds, so a formally empty shell has one too.", "What a shell has below the lowest energy that is counted, as in the 2s bands of N, O and F, is left out, so its count can be short.", "Energies are from the valence-band top, and states are counted down to −12 eV, or −17 for Ba 5p. A shell may have gaps between its marks, so its centre is a mean and needn't be a level. Weight in a distant band can pull a mark far out, and the centre too.", "The U lowers the filled states of the shell that it acts on and raises the empty ones, so these figures depend on its size.", "The shares of the highest filled and the lowest empty state are means over any states that are degenerate with them. Those within 0.3 eV can differ, since a flatter band nearby can outweigh that state.", "The rest of the states lies in shells that aren't named, such as most elements' outer s, or in no orbital, as between the atoms. Most metals' empty p shells aren't projected on, so their neighbours' counts and shares take in part of that weight.", "The empty d shells of Ba and Ca are projected on for the shares, and not for the counts.", "The d shells of Ba and Ca are wide enough to take in part of the neighbours' states, so their weight in the filled states can be too high.", "These states are calculated without spin–orbit coupling, which would split Ba 5p.", "The remaining notes are on the crystal's structure and ground state.", "In our tests on five chlorides and bromides, the gap in r²SCAN with a U was up to 1.5 eV too narrow. We have tested no fluoride, whose gap may be several eV too narrow.", "r²SCAN+U can choose the wrong magnetic order, or give one to a crystal that really has none."], "caution": "The crystal's structure or ground state is in some doubt; see the notes after the results.", "values": {"filled_shells": {"Ba 5p": {"electrons_per_atom": 6.0, "centre_eV": -10.41, "lower_mark_eV": -10.5, "upper_mark_eV": -9.5}, "Cu 3d": {"electrons_per_atom": 9.1, "centre_eV": -2.87, "lower_mark_eV": -5.1, "upper_mark_eV": -0.8}, "F 2p": {"electrons_per_atom": 5.8, "centre_eV": -3.01, "lower_mark_eV": -4.6, "upper_mark_eV": -1.8}}, "shares_within_0.3_eV_of_the_valence_band_top_percent": {"Cu 3d": 58, "F 2p": 39, "the rest": 2}, "shares_within_0.3_eV_of_the_conduction_band_bottom_percent": {"Cu 3d": 78, "F 2p": 18, "Ba 5d": 1, "the rest": 3}, "shares_of_the_highest_filled_state_percent": {"Cu 3d": 55, "F 2p": 42, "Ca 3d": 1, "the rest": 2}, "shares_of_the_lowest_empty_state_percent": {"Cu 3d": 79, "F 2p": 17, "Ba 5d": 1, "the rest": 3}}, "structure": {"cell": {"a": 7.216, "b": 7.332, "c": 9.971}, "sites": [["Ba", "4e", 0, 0.25, 0.664], ["Ca", "4c", 0.25, 0.25, 0.25], ["Cu", "4a", 0, 0, 0], ["F", "4e", 0, 0.25, 0.1133], ["F", "4e", 0, 0.25, 0.3916], ["F", "16j", 0.1896, 0.0507, 0.8679]], "relaxed_in": "r²SCAN+U (U = 3 eV on Cu)", "starting_structure": "a calculated one from the Alexandria database"}, "ground_state": {"method": "r²SCAN+U", "program": "our DFT code", "energy_above_hull_meV_per_atom": 64, "magnetic_order": "antiferromagnetic"}, "notes_on_the_results": {"notes": ["The highest energy at which Ba 5p holds most of the states is −10.15 eV, and the next band begins 4.10 eV above that.", "The remaining notes are on the crystal's structure and ground state.", "The electrons with a U may settle in several states, and this is the lowest that a search found in this cell."]}, "run_times": {"this_property": ["Our DFT code, r²SCAN+U single point with density of states, 2 runs (18 atoms, 5×5×5 k-mesh, 11×11×11 k-mesh for the density of states, spin-polarised): 1.7 to 1.9 min each on 16 vCPUs (AMD EPYC).", "Of these, the runs added for the analysis of the shells (methods run: r²SCAN+U) used 28 vCPU-minutes.", "Of these, the runs added for the analysis of the band edges (methods run: r²SCAN+U) used 30 vCPU-minutes.", "A calculation may also rest on runs that weren't added for it."]}}